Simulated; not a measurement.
{"formula": "La2RuB10", "space_group": "Pbam", "property": "Mössbauer parameters", "of": {"nucleus": "99Ru"}, "method": {"name": "r²SCAN", "program": "dft", "known_error": "In our tests its isomer shifts missed 11 measured ones by 0.06 mm/s on average, of a range of 1.9."}, "notes": ["The parameters are for atoms at rest. Velocities are for the γ ray of 89.4 keV. The coupling is eQVzz, for the excited level's tabulated quadrupole moment Q of +231 mb (Stone, IAEA, INDC(NDS)-0833, 2021).", "The isomer shift is against Ru metal, from the density at the nucleus by a straight line that is fitted to the measured shifts of 11 sites. Four of those are complex ions, which we calculated in salts of our own choice. We haven't compared this nucleus's calculated couplings with measured ones."], "structure": {"cell": {"a": 5.795, "b": 11.536, "c": 4.244}, "sites": [["La", "4g", 0.2203, 0.3688, 0], ["Ru", "2b", 0, 0, 0.5], ["B", "4h", 0.059, 0.192, 0.5], ["B", "4h", 0.1207, 0.5428, 0.5], ["B", "4h", 0.1358, 0.697, 0.5], ["B", "8i", 0.2208, 0.1178, 0.2027]], "relaxed_in": "r²SCAN", "starting_structure": "a calculated one from the Alexandria database"}, "values": {"sites": {"Ru": {"isomer_shift_mm_per_s": -0.05, "quadrupole_coupling_mm_per_s": -0.34, "Vzz_1e21_V_per_m2": -4.37, "asymmetry": 0.32, "Vzz_axis": "at 35° to its shortest bond (to B)"}}}, "ground_state": {"method": "r²SCAN", "program": "dft", "energy_above_hull_meV_per_atom": 0, "magnetic_order": "none"}, "notes_on_the_results": {"notes": ["By Löwdin's projections, Ru's d orbitals hold 7.13 electrons, and dxy + dx²−y² − (dxz + dyz)/2 − dz² is +0.40, with z along the axis of Vzz. These counts move charge from anions to cations, so they compare only between sites with like neighbours, and to about 0.03 electron. A positive imbalance makes Vzz more positive, but uneven p orbitals, which aren't counted, often outweigh it."]}, "run_times": {"this_property": ["r²SCAN single point with electric field gradients, 2 runs (26 atoms): 7 s (180 k-points) and 13 s (378 k-points) on 16 vCPUs (AMD EPYC).", "r²SCAN single point (26 atoms, 288 k-points): 16 s on 16 vCPUs (AMD EPYC).", "Together these used 9.6 vCPU-minutes."]}}